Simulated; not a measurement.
{"formula": "C20H13BrO2S", "space_group": "P-1", "property": "relaxed structure and formation energy", "method": {"name": "r²SCAN+rVV10", "program": "dft", "known_error": "On molecular and organic crystals with hydrogen in our tests, none with a Hubbard U, it put 14 formation energies 0.1 eV per atom below their measured enthalpies, and made volumes 5% too small, on average. Its competing phases and elements may have used any of our builds. Put on one zero, their energies agreed within 0.13 meV per atom in nine of ten, but about one magnetic run in fifty ended in another state."}, "notes": ["The hull is built from a list of measured and predicted phases of these elements, in the same method. Most of those were relaxed by a learned potential and then loosely by DFT, which in a few left the potential's cell as it was.", "The formation energy leaves out zero-point energy, which matters with so much hydrogen.", "The cohesive energy is relative to free atoms, and not to free molecules.", "An organic compound can lie far above the hull and still keep, since its bonds change only over high barriers.", "The groups are judged by their atoms' distances, and leave out bonds to metals.", "A label such as C1 counts that element's sites, in the structure's order.", "The formation energy is relative to graphite, H₂ molecules, O₂ molecules, orthorhombic S₈ and solid Br₂.", "Our list of phases has no other structure of this formula, so none was compared.", "In a crystal of molecules, the gap in r²SCAN+rVV10 was typically 35 to 45% narrower than by G₀W₀ in our tests."], "values": {"formation_energy_eV_per_atom": -0.024, "energy_above_hull_meV_per_atom": 247, "cohesive_energy_eV_per_atom": 5.29, "band_gap_eV": 2.69, "gap_is_direct": false, "least_direct_gap_eV": 2.75, "density_g_per_cm3": 1.71, "volume_Å3_per_atom": 10.43, "magnetic_order": "none", "covalent_groups_of_non_metals_per_formula_unit": {"C20H13BrO2S": 1}, "dimensions_of_bonding": 0, "is_polar": false, "nearest_neighbours_Å": {"C–H": 1.08, "C–O": 1.36, "C–C": 1.38, "O–S": 1.49, "C–Br": 1.9}, "neighbours": {"C1, C6, C8, C10, C11, C12, C13, C14, C15, C16, C17, C19 and C20": "1 H at 1.08 to 1.09 Å and 2 C at 1.38 to 1.40 Å (C–C–C 117 to 121°)", "C2 and C5": "1 O at 1.36 to 1.37 Å and 2 C at 1.38 to 1.45 Å", "C3 and C4": "2 C at 1.38 to 1.43 Å (107 to 122° apart) and 1 S at 1.77 to 1.80 Å", "C7 and C9": "3 C at 1.40 to 1.45 Å", "C18": "2 C at 1.38 and 1.40 Å (124° apart) and 1 Br at 1.90 Å", "H1, H2, H3, H4, H5, H6, H7, H8, H9, H10, H11, H12 and H13": "1 C at 1.08 to 1.09 Å", "O1": "2 C at 1.36 and 1.37 Å (108° apart)", "O2": "1 S at 1.49 Å", "S": "1 O at 1.49 Å and 2 C at 1.77 and 1.80 Å", "Br": "1 C at 1.90 Å"}, "lowest_mixture_of_other_formulas": [{"formula": "C", "share_of_atoms": 0.486}, {"formula": "CH4", "space_group": "I-43m", "share_of_atoms": 0.27, "formation_energy_eV_per_atom": -0.258, "structure_is_from": "the Materials Project"}, {"formula": "(H3O)Br·2H2O", "space_group": "Cc", "share_of_atoms": 0.149, "formation_energy_eV_per_atom": -0.978, "structure_is_from": "the Materials Project"}, {"formula": "(H3O)Br", "space_group": "R3m", "share_of_atoms": 0.068, "formation_energy_eV_per_atom": -0.827, "structure_is_from": "the Materials Project"}, {"formula": "S", "share_of_atoms": 0.027}], "energy_above_that_mixture_meV_per_atom": 247}, "structure": {"cell": {"a": 8.174, "b": 9.217, "c": 11.513, "alpha": 73.38, "beta": 83.54, "gamma": 68.18}, "sites": [["C", "2i", -0.01, -0.0019, 0.193], ["C", "2i", 0.0217, 0.5578, 0.6903], ["C", "2i", 0.0548, 0.9285, 0.7124], ["C", "2i", 0.0767, 0.3018, 0.2767], ["C", "2i", 0.1089, 0.5169, 0.1368], ["C", "2i", 0.1422, 0.0218, 0.86], ["C", "2i", 0.1398, 0.5205, 0.5906], ["C", "2i", 0.1505, 0.6422, 0.4876], ["C", "2i", 0.161, 0.348, 0.1632], ["C", "2i", 0.1686, 0.6097, 0.0374], ["C", "2i", 0.2264, 0.8788, 0.6674], ["C", "2i", 0.2466, 0.3593, 0.5964], ["C", "2i", 0.2667, 0.604, 0.3944], ["C", "2i", 0.2738, 0.2669, 0.0829], ["C", "2i", 0.2843, 0.5285, 0.9593], ["C", "2i", 0.3146, 0.9701, 0.8176], ["C", "2i", 0.357, 0.8997, 0.7211], ["C", "2i", 0.3328, 0.3606, 0.983], ["C", "2i", 0.3632, 0.3219, 0.503], ["C", "2i", 0.3744, 0.4442, 0.4017], ["H", "2i", 0.0654, 0.7671, 0.4788], ["H", "2i", 0.1115, 0.079, 0.9339], ["H", "2i", 0.1262, 0.957, 0.1629], ["H", "2i", 0.1303, 0.7394, 0.0206], ["H", "2i", 0.2388, 0.2638, 0.6749], ["H", "2i", 0.2734, 0.7003, 0.3162], ["H", "2i", 0.2576, 0.8246, 0.5918], ["H", "2i", 0.3142, 0.1372, 0.0992], ["H", "2i", 0.3369, 0.5953, 0.8808], ["H", "2i", 0.4155, 0.9887, 0.8581], ["H", "2i", 0.4474, 0.1965, 0.5115], ["H", "2i", 0.4665, 0.4166, 0.3287], ["H", "2i", 0.4915, 0.8642, 0.6876], ["O", "2i", -0.004, 0.5734, 0.2235], ["O", "2i", 0.2869, -0.0025, 0.317], ["S", "2i", 0.1131, 0.0979, 0.3588], ["Br", "2i", 0.5099, 0.7439, 0.1277]], "relaxed_in": "r²SCAN+rVV10", "before_relaxation": {"source": "a measured one from the Crystallography Open Database", "space_group": "P-1", "cell": {"a": 8.267, "b": 9.523, "c": 11.866, "alpha": 72.19, "beta": 80.77, "gamma": 69.53}, "sites": [["C", "2i", 0.0017, 0.0001, 0.2038], ["C", "2i", 0.017, 0.5635, 0.698], ["C", "2i", 0.0485, 0.9258, 0.7069], ["C", "2i", 0.0823, 0.3012, 0.2751], ["C", "2i", 0.1166, 0.5035, 0.1272], ["C", "2i", 0.1233, 0.0275, 0.8442], ["C", "2i", 0.1355, 0.524, 0.5988], ["C", "2i", 0.1388, 0.6314, 0.4906], ["C", "2i", 0.1714, 0.3415, 0.1609], ["C", "2i", 0.1738, 0.5895, 0.0225], ["C", "2i", 0.2196, 0.882, 0.6649], ["C", "2i", 0.2493, 0.3735, 0.6123], ["C", "2i", 0.2526, 0.5899, 0.3991], ["C", "2i", 0.2888, 0.2607, 0.0871], ["C", "2i", 0.291, 0.5094, 0.9506], ["C", "2i", 0.2915, 0.9812, 0.8035], ["C", "2i", 0.34, 0.9099, 0.7144], ["C", "2i", 0.3466, 0.3472, 0.9831], ["C", "2i", 0.3625, 0.3333, 0.5201], ["C", "2i", 0.3648, 0.4419, 0.4134], ["H", "2i", 0.0635, 0.7328, 0.4793], ["H", "2i", 0.0918, 0.0778, 0.9041], ["H", "2i", 0.117, 0.9693, 0.1762], ["H", "2i", 0.1343, 0.6978, 0.0017], ["H", "2i", 0.2489, 0.2989, 0.6844], ["H", "2i", 0.2531, 0.6637, 0.3265], ["H", "2i", 0.2526, 0.8341, 0.6036], ["H", "2i", 0.3269, 0.1525, 0.107], ["H", "2i", 0.3338, 0.5632, 0.8796], ["H", "2i", 0.3746, 0.9985, 0.8371], ["H", "2i", 0.4378, 0.232, 0.5304], ["H", "2i", 0.4419, 0.415, 0.3513], ["H", "2i", 0.4555, 0.88, 0.6871], ["O", "2i", 0.0011, 0.5616, 0.2109], ["O", "2i", 0.2801, 0.0093, 0.3283], ["S", "2i", 0.1061, 0.1079, 0.3625], ["Br", "2i", 0.4895, 0.7592, 0.1193]]}}, "measured": ["Measured at an unlisted temperature: a = 8.267 Å, b = 9.523 Å, c = 11.866 Å, α = 72.19°, β = 80.77° and γ = 69.53° (Choi et al., Acta Crystallographica E, 2009; COD 2223712). The relaxed volume is 7.2% smaller. In the measured cell, the relaxed fractional coordinates put every atom but H within 0.29 Å of its measured place, and every H within 0.51 Å. A measured place of H is often rough, above all where it was found with X-rays, which hardly see H and put it too near the atom that it is bonded to."], "notes_on_the_results": {"notes": ["DFT reaches this structure both by itself and after a learned potential has taken the relaxation's first steps. No distortion of lower symmetry was looked for, except any that an order of spins or orbitals brings, so the crystal may be unstable against one.", "Its volume ends 7% smaller than in the measured structure from which it began. The calculation leaves out thermal and zero-point expansion.", "The strongest bonds, judged by their lengths, form separate C₂₀H₁₃O₂SBr groups, and the shortest contact between those is H–H at 2.12 Å. Between atoms other than H it is C–O at 3.26 Å.", "No moments survive from a start with parallel spins.", "The band gap is indirect, from a point near k = (0.23, 0.03, 0.06) to a point near k = (0.07, 0.47, −0.16). The least direct gap lies at the zone-boundary point k = (0, 0.5, 0). Here k is in the reciprocal axes of the conventional cell."]}, "run_times": {"relaxation_and_ground_state": ["The learned potential PET-MAD, first guess at the structure, which DFT may not use (74 atoms): 1.7 min on 4 vCPUs (AMD EPYC).", "r²SCAN+rVV10 single point, 2 runs (74 atoms, spin-polarised): 35 s (12 k-points) and 39 s (18 k-points) on 16 vCPUs (Intel Xeon).", "r²SCAN+rVV10 relaxation, 4 runs (74 atoms): from 18 s (18 k-points, 2 steps) to 70 s (8 k-points, 15 steps) on 16 vCPUs, summing to 3.0 min.", "r²SCAN+rVV10 single point with band energies, 3 runs (74 atoms, 18 k-points): from 44 s (bands at 45 k-points) to 78 s (bands at 96 k-points) on 16 vCPUs (Intel Xeon), summing to 3.1 min.", "Together these used 2.1 vCPU-hours."]}}